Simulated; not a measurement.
{"material": "amorphous Hf₀.₈Ga₀.₂O₁.₉ on 4H-SiC", "family": "amorphous insulators on GaN and silicon carbide", "design": {"channel": "4H-SiC", "host": "Hf", "guest": "Ga", "share": 0.2, "nitrogen": 0}, "what": "one cell of amorphous Hf₀.₈Ga₀.₂O₁.₉", "formula": "Ga8Hf32O76", "method": "Quenched from the melt with the learned potential PET-MAD, which also gave the vibrations, and relaxed with its cell in r²SCAN (our DFT code). The gap with vibrations is from one snapshot, so its difference from the gap at rest is noisy. A gap is at Γ. It passes over one filled level for every 20 anions, and up to as many empty ones that are spread over fewer than ten atoms. The optical permittivity is from r²SCAN in VASP.", "check_against_measurements": {"summary": "Barriers for holes were compared with 18 photoemission values from three groups, mostly of simple oxides on GaN. A change of insulator within one group's values was 0.63 eV off, against 1.03 eV for predicting no change, but among the metal oxides alone it was hardly better than predicting no change. Barriers for electrons failed the same check (1.6 eV off, no better than no change), and oxynitrides, the interface's own dipole and the other properties are unchecked.", "properties": {"barrier for holes": {"bar": "missed, with an error in a change of 0.63 eV, where 0.5 was allowed and predicting no change gives 1.03", "least_change_taken_as_resolved": "0.65 eV"}}, "failed": {"barrier for electrons": "an error in a change of 1.63 eV, against a bar of 0.50 and 1.60 for predicting no change"}}, "known_limit": "Against 12 measured cases on GaN and SiC, ten of this method's conduction edges were within about 0.8 eV, as often high as low. MgO's was about 3 eV too low, and that of an oxide of Al and Ti 1.5 eV too high. So a change in the barrier for electrons between insulators was no better than predicting none.", "caveats": ["By our own rule, a cell is partly crystallised if its cations' strongest Bragg peak is over half a perfect crystal's. Glassy ones have 0.15 to 0.4 of it, and some lie between.", "The hybrid's gaps of these glasses can miss those of real films by about 2 eV either way. Silica's is 9.9 eV against a measured 8.9 (Afanas'ev and Stesmans, 2000), and MgO's barriers on GaN are 2.3 eV for holes and 0.1 for electrons, against a measured 1.2 and 2.8 (Supardan and colleagues, 2019)."], "quench_ps": 13.8, "partly_crystallised": false, "density_g_cm3": 8.129, "optical_permittivity_zz": 3.912, "gap_ev": {"r2scan": 4.156, "hse06": 5.244, "dielectric_dependent_pbe0": 6.048, "dielectric_dependent_pbe0_with_vibrations": 5.769}, "cations": {"Ga": {"anions_around": 4.75, "median_bond_angstrom": 1.924}, "Hf": {"anions_around": 6.25, "median_bond_angstrom": 2.094}}, "largest_force_left_ev_angstrom": 0.046, "structure_from_learned_potential": {"lattice_angstrom": [[11.534, 0.0, 0.0], [0.0, 11.534, 0.0], [0.0, 0.0, 11.534]], "sites_fractional": [["O", 0.3744, 0.9002, 0.2385], ["O", 0.0604, 0.1694, 0.655], ["O", 0.9828, 0.4403, 0.5311], ["O", 0.228, 0.1746, 0.3095], ["Hf", 0.4245, 0.6974, 0.1039], ["Hf", 0.9003, 0.1832, 0.5849], ["Ga", 0.9629, 0.0413, 0.3802], ["Hf", 0.9961, 0.4805, 0.1761], ["O", 0.2629, 0.6361, 0.1352], ["O", 0.5597, 0.1854, 0.4117], ["O", 0.6259, 0.4559, 0.0464], ["Hf", 0.4764, 0.0835, 0.5614], ["O", 0.4483, 0.9001, 0.5749], ["O", 0.4489, 0.2563, 0.5875], ["Ga", 0.1494, 0.1898, 0.4524], ["Hf", 0.4782, 0.97, 0.1108], ["Ga", 0.1727, 0.6649, 0.7176], ["O", 0.5969, 0.4234, 0.3445], ["O", 0.1275, 0.0156, 0.4453], ["Hf", 0.2829, 0.4612, 0.1904], ["O", 0.5014, 0.7093, 0.3563], ["Hf", 0.5985, 0.3373, 0.5031], ["O", 0.6763, 0.075, 0.8953], ["Hf", 0.4868, 0.4375, 0.9338], ["O", 0.717, 0.4945, 0.5182], ["O", 0.3264, 0.7424, 0.7266], ["Hf", 0.1864, 0.1332, 0.7571], ["O", 0.5708, 0.8432, 0.8093], ["O", 0.9918, 0.2026, 0.4268], ["O", 0.8607, 0.3227, 0.6975], ["O", 0.2154, 0.9525, 0.7939], ["O", 0.2013, 0.5264, 0.6288], ["O", 0.8201, 0.8493, 0.1454], ["Hf", 0.2328, 0.9394, 0.9676], ["O", 0.1312, 0.4723, 0.056], ["O", 0.7867, 0.3493, 0.903], ["O", 0.0666, 0.6416, 0.4305], ["O", 0.7184, 0.2628, 0.1891], ["O", 0.78, 0.8281, 0.6471], ["Hf", 0.6795, 0.9623, 0.7393], ["Hf", 0.7707, 0.9119, 0.4794], ["Hf", 0.4863, 0.6982, 0.7884], ["O", 0.1228, 0.4341, 0.2857], ["Hf", 0.798, 0.975, 0.0075], ["O", 0.3749, 0.4704, 0.7942], ["O", 0.7405, 0.7653, 0.4032], ["O", 0.0331, 0.0336, 0.2345], ["O", 0.2742, 0.8425, 0.4515], ["Hf", 0.7507, 0.5264, 0.9333], ["O", 0.8144, 0.682, 0.9322], ["Hf", 0.8589, 0.7382, 0.7759], ["Hf", 0.7112, 0.2501, 0.7816], ["Hf", 0.4457, 0.8656, 0.3998], ["O", 0.5497, 0.2788, 0.888], ["O", 0.8776, 0.1335, 0.0005], ["O", 0.6934, 0.6267, 0.2023], ["O", 0.8157, 0.8978, 0.8532], ["O", 0.7966, 0.0438, 0.3421], ["Hf", 0.2265, 0.9929, 0.2936], ["Ga", 0.8423, 0.4191, 0.4536], ["O", 0.6304, 0.3615, 0.6781], ["Hf", 0.9598, 0.4666, 0.7046], ["O", 0.8061, 0.5563, 0.7477], ["Hf", 0.2123, 0.4345, 0.8902], ["O", 0.4533, 0.6248, 0.9553], ["O", 0.9908, 0.2861, 0.1228], ["O", 0.2914, 0.5496, 0.3699], ["O", 0.9749, 0.9587, 0.039], ["Hf", 0.4623, 0.5429, 0.3713], ["O", 0.6057, 0.5361, 0.8357], ["O", 0.6436, 0.9989, 0.5613], ["O", 0.2125, 0.0312, 0.1161], ["Hf", 0.8296, 0.2839, 0.0604], ["Hf", 0.3378, 0.3838, 0.636], ["O", 0.9464, 0.8658, 0.3671], ["O", 0.3376, 0.4008, 0.0217], ["Ga", 0.6618, 0.5281, 0.6652], ["O", 0.4499, 0.5433, 0.1922], ["O", 0.4807, 0.1226, 0.2016], ["O", 0.0041, 0.6483, 0.7359], ["O", 0.4087, 0.051, 0.9679], ["Hf", 0.1462, 0.4944, 0.4546], ["Ga", 0.393, 0.1974, 0.3141], ["Hf", 0.697, 0.4628, 0.2112], ["Ga", 0.1421, 0.6528, 0.0317], ["Hf", 0.0492, 0.1168, 0.0791], ["Hf", 0.6544, 0.1115, 0.2733], ["O", 0.8442, 0.4654, 0.0804], ["O", 0.597, 0.9369, 0.3298], ["O", 0.7721, 0.2744, 0.483], ["O", 0.0547, 0.4063, 0.8278], ["Hf", 0.2823, 0.8908, 0.634], ["O", 0.9038, 0.0139, 0.5371], ["O", 0.6576, 0.0193, 0.1161], ["Hf", 0.0944, 0.8058, 0.4417], ["O", 0.8593, 0.454, 0.2989], ["O", 0.784, 0.1151, 0.7032], ["O", 0.1312, 0.7967, 0.6191], ["O", 0.461, 0.464, 0.5299], ["O", 0.5392, 0.0896, 0.7301], ["Ga", 0.5172, 0.1222, 0.885], ["O", 0.5588, 0.8097, 0.1229], ["O", 0.2592, 0.2905, 0.7751], ["O", 0.3048, 0.0718, 0.6352], ["O", 0.3814, 0.0499, 0.4078], ["Hf", 0.6891, 0.7904, 0.2448], ["O", 0.1435, 0.835, 0.2702], ["O", 0.3652, 0.8428, 0.0161], ["Hf", 0.0006, 0.8399, 0.1687], ["O", 0.1377, 0.1176, 0.9268], ["O", 0.2154, 0.3257, 0.516], ["O", 0.5647, 0.6496, 0.6492], ["O", 0.1237, 0.8113, 0.0185], ["O", 0.0098, 0.6542, 0.1423], ["O", 0.188, 0.6088, 0.8776], ["O", 0.3791, 0.3527, 0.2871]]}, "structure_after_r2scan": {"lattice_angstrom": [[11.785, 0.107, 0.117], [0.107, 11.266, 0.167], [0.117, 0.167, 11.521]], "sites_fractional": [["O", 0.3617, 0.9165, 0.2338], ["O", 0.0664, 0.1657, 0.6366], ["O", 0.9874, 0.4305, 0.542], ["O", 0.2214, 0.1687, 0.3128], ["Hf", 0.4234, 0.701, 0.1208], ["Hf", 0.897, 0.1887, 0.5843], ["Ga", 0.9504, 0.0406, 0.3792], ["Hf", 0.0003, 0.4717, 0.1737], ["O", 0.2618, 0.6334, 0.1353], ["O", 0.5818, 0.1832, 0.4267], ["O", 0.6346, 0.4528, 0.0598], ["Hf", 0.4845, 0.0813, 0.5614], ["O", 0.4448, 0.8919, 0.5653], ["O", 0.4643, 0.2573, 0.5981], ["Ga", 0.1403, 0.183, 0.4637], ["Hf", 0.4818, 0.9784, 0.1171], ["Ga", 0.1799, 0.6598, 0.718], ["O", 0.6018, 0.4299, 0.3469], ["O", 0.1098, 0.008, 0.4394], ["Hf", 0.2768, 0.4555, 0.1868], ["O", 0.4633, 0.7051, 0.3189], ["Hf", 0.6071, 0.3422, 0.5079], ["O", 0.671, 0.0767, 0.8931], ["Hf", 0.4906, 0.4443, 0.9593], ["O", 0.7262, 0.5088, 0.518], ["O", 0.3286, 0.7402, 0.727], ["Hf", 0.1875, 0.1349, 0.7467], ["O", 0.5743, 0.8336, 0.8145], ["O", 0.988, 0.2045, 0.4211], ["O", 0.8685, 0.3166, 0.7124], ["O", 0.2233, 0.9554, 0.7918], ["O", 0.2132, 0.5236, 0.6268], ["O", 0.8342, 0.8502, 0.1358], ["Hf", 0.2436, 0.9473, 0.9649], ["O", 0.1388, 0.462, 0.0573], ["O", 0.7886, 0.3609, 0.9084], ["O", 0.0635, 0.6325, 0.4433], ["O", 0.7245, 0.2648, 0.2024], ["O", 0.7811, 0.8114, 0.6515], ["Hf", 0.6745, 0.959, 0.7407], ["Hf", 0.7765, 0.8914, 0.49], ["Hf", 0.4847, 0.6926, 0.7937], ["O", 0.1213, 0.4294, 0.2878], ["Hf", 0.8001, 0.9796, 0.9992], ["O", 0.3818, 0.4663, 0.8016], ["O", 0.7013, 0.7786, 0.3941], ["O", 0.0121, 0.0273, 0.226], ["O", 0.268, 0.8525, 0.4419], ["Hf", 0.7481, 0.5353, 0.9392], ["O", 0.8269, 0.6859, 0.9374], ["Hf", 0.8719, 0.7383, 0.7805], ["Hf", 0.7157, 0.2565, 0.7912], ["Hf", 0.4377, 0.8662, 0.3913], ["O", 0.5552, 0.2848, 0.8924], ["O", 0.8697, 0.1424, 0.9953], ["O", 0.6919, 0.6442, 0.1981], ["O", 0.8172, 0.9038, 0.8452], ["O", 0.784, 0.023, 0.3385], ["Hf", 0.2078, 0.988, 0.288], ["Ga", 0.8518, 0.4322, 0.4593], ["O", 0.6416, 0.3702, 0.6809], ["Hf", 0.9654, 0.4608, 0.7142], ["O", 0.8106, 0.5605, 0.7535], ["Hf", 0.2244, 0.4215, 0.8912], ["O", 0.45, 0.6263, 0.9664], ["O", 0.9856, 0.2875, 0.1201], ["O", 0.2839, 0.547, 0.365], ["O", 0.9775, 0.962, 0.0152], ["Hf", 0.4505, 0.5286, 0.3593], ["O", 0.6057, 0.5425, 0.8481], ["O", 0.6423, 0.9843, 0.5646], ["O", 0.1938, 0.03, 0.1121], ["Hf", 0.8245, 0.2912, 0.067], ["Hf", 0.3475, 0.3856, 0.6389], ["O", 0.9342, 0.853, 0.4056], ["O", 0.3384, 0.3845, 0.0261], ["Ga", 0.6729, 0.5383, 0.6661], ["O", 0.4456, 0.5253, 0.1771], ["O", 0.4862, 0.1406, 0.1986], ["O", 0.0129, 0.6414, 0.7401], ["O", 0.4065, 0.0611, 0.9745], ["Hf", 0.1504, 0.484, 0.457], ["Ga", 0.3814, 0.1929, 0.3113], ["Hf", 0.7088, 0.4788, 0.2207], ["Ga", 0.1507, 0.6485, 0.0252], ["Hf", 0.0415, 0.1177, 0.0665], ["Hf", 0.6516, 0.116, 0.2776], ["O", 0.8463, 0.4728, 0.0857], ["O", 0.5691, 0.9446, 0.3005], ["O", 0.78, 0.2859, 0.4866], ["O", 0.0691, 0.3963, 0.8267], ["Hf", 0.2839, 0.89, 0.6283], ["O", 0.8884, 0.023, 0.537], ["O", 0.6665, 0.0142, 0.1175], ["Hf", 0.0897, 0.8001, 0.4467], ["O", 0.8678, 0.4659, 0.3031], ["O", 0.7673, 0.1228, 0.6959], ["O", 0.1361, 0.7951, 0.6205], ["O", 0.4632, 0.4676, 0.5255], ["O", 0.5237, 0.0689, 0.7362], ["Ga", 0.5131, 0.1287, 0.882], ["O", 0.5584, 0.8138, 0.1143], ["O", 0.2706, 0.2834, 0.7732], ["O", 0.3022, 0.0735, 0.6235], ["O", 0.3946, 0.0584, 0.4109], ["Hf", 0.69, 0.8182, 0.2291], ["O", 0.1251, 0.8296, 0.2697], ["O", 0.366, 0.8451, 0.0224], ["Hf", 0.0079, 0.8365, 0.1436], ["O", 0.1387, 0.1266, 0.9192], ["O", 0.2227, 0.3176, 0.5207], ["O", 0.5615, 0.6471, 0.6521], ["O", 0.1331, 0.8126, 0.0092], ["O", 0.0165, 0.6495, 0.128], ["O", 0.195, 0.6007, 0.8762], ["O", 0.3762, 0.3532, 0.2999]]}, "run_times": ["r²SCAN and HSE06 on the channel's crystal in our DFT code (8 atoms): 8 s on 16 vCPUs (Intel Xeon).", "melt, quench and vibrations of the glass with PET-MAD, 6 runs (116 atoms): 2,748 to 3,529 s each on 4 vCPUs (AMD EPYC).", "r²SCAN relaxation of the glass in our DFT code, 6 runs (116 atoms): 183 to 1,103 s each on 16 vCPUs (AMD EPYC).", "levels of the glass in our DFT code, once with HSE06 and twice with dielectric-dependent PBE0, 6 runs (116 atoms): 951 to 1,694 s each on 16 vCPUs (AMD EPYC).", "melt and quench of the insulator on the channel with PET-MAD, 10 runs (267 atoms): 1,238 to 2,472 s each on 16 vCPUs (AMD EPYC).", "r²SCAN relaxation of the stack in our DFT code, 10 runs (363 atoms): 192 to 507 s each on 16 vCPUs (AMD EPYC)."]}